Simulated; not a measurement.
{"title": "In in place of Ga, by its depth in GaAs(001)-c(4×4)α", "sort": "surface segregation", "process": "epitaxy on GaAs from the vapour, or its doping, pretreatment or contamination", "equation": "In (deep) + Ga (shallow) → In (shallow) + Ga (deep)", "surface": "GaAs(001)-c(4×4)α: blocks of three Ga–As dimers on a whole layer of As. It is clean.", "series": [{"series": "surface segregation, as the face changes (dopant: In; its sublattice: cation sites; crystal: GaAs; cover: none)", "what_changes": "the face", "here": "(001)-c(4×4)α"}, {"series": "surface segregation, as the dopant changes (its sublattice: cation sites; crystal: GaAs; face: (001)-c(4×4)α; cover: none)", "what_changes": "the dopant", "here": "In"}], "method": {"slab": "The slab has 14 atomic layers, and was built at the bulk's r²SCAN+rVV10 lattice constants. Its lowest two layers are held, as is the underside's ending of H on three dangling bonds in four. The top's reconstruction and cover were chosen, and weren't tested against others. The dopant was relaxed from the lattice's sites. No other form, such as an interstitial, was searched for. For this record DFT relaxed all but the 28 held atoms of the slab's 122 (Ga₅₀InAs₅₉H₁₂), in a periodic cell of 11.30 by 11.30 Å at 90° (1.28 nm²) that is 32.5 Å high.", "dft": "Plane-wave PAW DFT in our DFT code, with a cutoff of 510 eV (around which the plane waves fade out), a 2×2 mesh of k-points shifted from Γ by 0.5 and 0.5 of a step, Gaussian smearing of 0.02 eV and a dipole correction. Structures were converged on r²SCAN+rVV10's own forces, to 0.03 eV/Å unless a doubt says otherwise, by our optimiser, in which a learned potential only chooses the next point. Each energy is then a single point with a search for lower electronic states, magnetic ones included. The values in HSE06-D3(BJ), rev-vdW-DF2 and RPBE are such single points on r²SCAN+rVV10's structures, and not those methods' own minima or saddles. RPBE has no dispersion term, so can put a state that dispersion binds, as it does a large adsorbed molecule, far too high.", "search": "Each slab was relaxed by DFT from the built lattice, with no search for rebuilt forms, so a lower form may exist."}, "known_errors": ["This sort of step missed our check against measurements. Against 6 measured segregation enthalpies on Si(001) and Ge(001), r²SCAN+rVV10 was off by 0.29 eV on average (53% of their mean size), and too low in 4. On the same structures the error was 0.30 eV (53%) in HSE06-D3(BJ), 0.26 eV (47%) in rev-vdW-DF2, 0.28 eV (51%) in RPBE. Of 9 differences over 0.3 eV between those cases, r²SCAN+rVV10 had the right sign in 8, and was off by 0.39 eV (72%) on average. The references are all one laboratory's, from growth that may not have reached equilibrium, and no compound was checked.", "On our structures, mostly of non-metals, VASP's single points repeated 133 of r²SCAN+rVV10's barriers to 0.008 eV on average (1% of their mean size), and 159 reaction energies to 0.012 eV (1%). A finer k-mesh moved such values by under 0.01 eV on average (under 1%), and by 0.17 eV at most.", "Segregation energies can depend more on the k-mesh than that average, where the dopant gives a carrier. A dopant can also give its carrier to the surface's own states, and its energy then needn't have levelled off by the deep reference's layer.", "Energies are electronic ones, extrapolated to no smearing, with no zero-point, thermal or entropy terms and no spin–orbit coupling. They hold for this slab and coverage, and the slab's size wasn't varied for this case."], "values": [{"quantity": "segregation energy to the top atomic layer", "definition": "The neutral slab's energy with the In atom there, less that with it in the ninth atomic layer, so it's negative where the shallower site is favoured. There is one In atom to 128 Å² of the face, so neither state is the dilute bulk's. Where a layer has several such sites, the lowest counts.", "eV": {"r²SCAN+rVV10": -0.19, "HSE06-D3(BJ)": -0.17, "rev-vdW-DF2": -0.21, "RPBE": -0.2}, "agreement": "The slab's 3 methods with dispersion agree on the sign, and span 0.04 eV, or 21% of r²SCAN+rVV10's value. RPBE, without dispersion, has the same sign as r²SCAN+rVV10."}, {"quantity": "segregation energy to the third atomic layer", "definition": "As for the value before, at this site.", "eV": {"r²SCAN+rVV10": -0.18, "HSE06-D3(BJ)": -0.17, "rev-vdW-DF2": -0.16, "RPBE": -0.16}, "agreement": "The slab's 3 methods with dispersion agree on the sign, and span 0.02 eV, or 11% of r²SCAN+rVV10's value. RPBE, without dispersion, has the same sign as r²SCAN+rVV10."}, {"quantity": "segregation energy to the fifth atomic layer", "definition": "As for the value before, at this site.", "eV": {"r²SCAN+rVV10": -0.02, "HSE06-D3(BJ)": -0.01, "rev-vdW-DF2": 0.0, "RPBE": -0.01}, "agreement": "The slab's 3 methods with dispersion span 0.02 eV."}, {"quantity": "segregation energy to the seventh atomic layer", "definition": "As for the value before, at this site.", "eV": {"r²SCAN+rVV10": -0.03, "HSE06-D3(BJ)": -0.03, "rev-vdW-DF2": -0.02, "RPBE": -0.02}, "agreement": "The slab's 3 methods with dispersion agree on the sign, and span 0.01 eV."}], "states": {"about": "All of these are r²SCAN+rVV10's, unless a key names another method. An atom's number is its place in the cell, and a bonded neighbour is any atom within about 1.3 times the sum of the covalent radii, which at a saddle can be a mere contact. Bader's charges are left out where their basins were doubtful, and on a slab with covalent bonds between like atoms, where their signs can mislead. Löwdin's are on another scale, and are too positive by the electrons that their orbitals miss, as their mean shows. A slab's gap and edges are those of the whole thin slab at its k-points, surface states and underside included, so they aren't the material's own. Those points omit Γ, so they can overstate even the slab's gap, and serve only to compare states. The dipole is the whole cell's, and is positive where its positive end is on top.", "each": [{"state": "In in the top atomic layer", "formula": "Ga₅₀InAs₅₉H₁₂", "forms_relaxed_by_dft": 2, "bonded_neighbours_Å": {"In4": "As10 2.57, As11 2.57, As6 2.64"}, "loewdin_charges_e": {"In4": 0.41, "mean of all atoms": 0.02}, "gap_eV": {"r²SCAN+rVV10": 1.14, "HSE06-D3(BJ)": 1.57}, "band_edges_from_the_vacuum_eV": {"r²SCAN+rVV10": {"highest_filled": -4.83, "lowest_empty": -3.69}, "HSE06-D3(BJ)": {"highest_filled": -5.01, "lowest_empty": -3.44}}, "dipole_e_Å": -0.08, "positions_Å": "In4 6.42 6.42 24.88; As6 8.26 8.26 25.29; As10 7.07 4.12 23.92; As11 4.12 7.07 23.92"}, {"state": "In in the third atomic layer", "formula": "Ga₅₀InAs₅₉H₁₂", "forms_relaxed_by_dft": 3, "bonded_neighbours_Å": {"In18": "As7 2.59, As24 2.60, As25 2.62, As10 2.68"}, "loewdin_charges_e": {"In18": 0.27, "mean of all atoms": 0.02}, "gap_eV": {"r²SCAN+rVV10": 1.15, "HSE06-D3(BJ)": 1.58}, "band_edges_from_the_vacuum_eV": {"r²SCAN+rVV10": {"highest_filled": -4.92, "lowest_empty": -3.78}, "HSE06-D3(BJ)": {"highest_filled": -5.11, "lowest_empty": -3.52}}, "dipole_e_Å": -0.15, "positions_Å": "As7 4.00 1.24 24.33; As10 7.10 4.25 24.08; In18 5.49 2.61 22.70; As24 7.08 1.31 21.11; As25 4.10 4.21 21.15"}, {"state": "In in the fifth atomic layer", "formula": "Ga₅₀InAs₅₉H₁₂", "forms_relaxed_by_dft": 3, "bonded_neighbours_Å": {"In36": "As28 2.58, As42 2.59, As43 2.59, As25 2.61"}, "loewdin_charges_e": {"In36": 0.27, "mean of all atoms": 0.02}, "gap_eV": {"r²SCAN+rVV10": 1.2, "HSE06-D3(BJ)": 1.63}, "band_edges_from_the_vacuum_eV": {"r²SCAN+rVV10": {"highest_filled": -4.94, "lowest_empty": -3.74}, "HSE06-D3(BJ)": {"highest_filled": -5.12, "lowest_empty": -3.49}}, "dipole_e_Å": -0.16, "positions_Å": "As25 4.06 4.06 21.36; As28 7.06 7.05 21.05; In36 5.49 5.49 19.71; As42 7.07 4.08 18.23; As43 4.08 7.07 18.22"}, {"state": "In in the seventh atomic layer", "formula": "Ga₅₀InAs₅₉H₁₂", "forms_relaxed_by_dft": 3, "bonded_neighbours_Å": {"In52": "As60 2.59, As42 2.59, As58 2.59, As44 2.59"}, "loewdin_charges_e": {"In52": 0.26, "mean of all atoms": 0.02}, "gap_eV": {"r²SCAN+rVV10": 1.17, "HSE06-D3(BJ)": 1.6}, "band_edges_from_the_vacuum_eV": {"r²SCAN+rVV10": {"highest_filled": -4.93, "lowest_empty": -3.77}, "HSE06-D3(BJ)": {"highest_filled": -5.12, "lowest_empty": -3.52}}, "dipole_e_Å": -0.16, "positions_Å": "As42 6.91 4.07 18.40; As44 9.93 7.11 18.41; In52 8.41 5.60 16.95; As58 9.90 4.11 15.43; As60 6.93 7.08 15.42"}, {"state": "In in the ninth atomic layer", "formula": "Ga₅₀InAs₅₉H₁₂", "forms_relaxed_by_dft": 3, "bonded_neighbours_Å": {"In66": "As74 2.58, As56 2.58, As58 2.59, As72 2.59"}, "loewdin_charges_e": {"In66": 0.26, "mean of all atoms": 0.02}, "gap_eV": {"r²SCAN+rVV10": 1.16, "HSE06-D3(BJ)": 1.6}, "band_edges_from_the_vacuum_eV": {"r²SCAN+rVV10": {"highest_filled": -4.94, "lowest_empty": -3.77}, "HSE06-D3(BJ)": {"highest_filled": -5.12, "lowest_empty": -3.52}}, "dipole_e_Å": -0.16, "positions_Å": "As56 6.93 1.27 15.56; As58 9.90 4.27 15.60; In66 8.44 2.77 14.09; As72 9.92 1.29 12.56; As74 6.92 4.25 12.61"}]}, "run_times": ["r²SCAN+rVV10 relaxation in our DFT code, with the learned potential PET-MAD choosing the steps, 14 runs (122 atoms): 323 to 2,129 s each on 16 vCPUs (AMD EPYC, Intel Xeon).", "r²SCAN+rVV10 single point in our DFT code, with a search for lower electronic states, 14 runs (122 atoms): 236 to 1,087 s each on 16 vCPUs (AMD EPYC, Intel Xeon).", "rev-vdW-DF2 single point in our DFT code, with a search for lower electronic states, 5 runs (122 atoms): 244 to 1,717 s each on 16 vCPUs (AMD EPYC, Intel Xeon).", "RPBE single point in our DFT code, with a search for lower electronic states, 5 runs (122 atoms): 249 to 830 s each on 16 vCPUs (AMD EPYC, Intel Xeon).", "HSE06-D3(BJ) single point in our DFT code, with a search for lower electronic states, 5 runs (122 atoms): 37 to 41 s each on one H100."]}